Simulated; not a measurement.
{"formula": "Sr4PdSn", "space_group": "C2/c", "property": "relaxed structure and formation energy", "method": {"name": "r²SCAN", "program": "dft", "known_error": "On alloys and other crystals with few anions or none in our tests, it missed measured formation enthalpies by 0.05 eV per atom and volumes by 1.5% on average. Its competing phases and elements may have used any of our builds. Put on one zero, their energies agreed within 0.13 meV per atom in nine of ten, but about one magnetic run in fifty ended in another state."}, "notes": ["A learned potential took the relaxation's first steps, and DFT finished it. No distortion of lower symmetry was looked for, except any that an order of spins or orbitals brings, so the crystal may be unstable against one.", "The values with spin–orbit coupling rest on a further run, with no atom moved. All the others leave it out.", "The hull is built from a list of measured and predicted phases of these elements, in the same method. Most of those were relaxed by a learned potential and then loosely by DFT, which in a few left the potential's cell as it was.", "In our tests the cohesive energies of 22 transition metals missed by 0.4 eV per atom on average, and a compound carries its elements' errors in proportion.", "The states at the Fermi level are averaged over about 0.1 eV.", "A label such as Sr1 counts that element's sites, in the structure's order.", "The formation energy is relative to fcc Sr (ferromagnetic in r²SCAN, unlike the real metal; the moments lower that metal by about 8 meV per Sr atom), fcc Pd (ferromagnetic in r²SCAN, unlike the real metal; the moments lower that metal by about 10 meV per Pd atom) and grey Sn.", "Our list of phases has no other structure of this formula, so none was compared.", "r²SCAN puts grey tin, the reference for Sn, about 0.1 eV per atom too far below white tin, the metal (against the real difference in Mehl et al., arXiv:2010.07168). So a metal's formation energy can be about 0.1 eV too high for each Sn atom, as our fit to measured intermetallics also finds, with a wide scatter. That changes its energy above the hull only where elemental Sn is a competing phase."], "values": {"formation_energy_eV_per_atom": -0.522, "energy_above_hull_meV_per_atom": 86, "cohesive_energy_eV_per_atom": 2.95, "band_gap_eV": 0.0, "states_at_fermi_level_per_eV_per_atom": 0.55, "unenhanced_sommerfeld_coefficient_mJ_per_K2_per_mol_of_atoms": 1.29, "density_g_per_cm3": 4.17, "volume_Å3_per_atom": 38.24, "magnetic_order": "none", "formation_energy_with_spin_orbit_eV_per_atom": -0.521, "band_gap_with_spin_orbit_eV": 0.0, "states_at_fermi_level_with_spin_orbit_per_eV_per_atom": 0.55, "dimensions_of_bonding": 3, "is_polar": false, "nearest_neighbours_Å": {"Sr–Pd": 3.13, "Sr–Sn": 3.42}, "neighbours": {"Sr1": "2 Pd at 3.34 and 3.43 Å, 2 Sn at 3.42 and 3.47 Å and 8 Sr at 3.77 to 4.33 Å", "Sr2": "2 Pd at 3.13 and 3.18 Å, 2 Sn at 3.42 and 3.49 Å and 9 Sr at 3.77 to 4.33 Å", "Pd": "8 Sr at 3.13 to 3.43 Å and 2 Pd at 3.65 Å", "Sn": "8 Sr (4 at 3.42, 2 at 3.47 and 2 at 3.49 Å)"}, "lowest_mixture_of_other_formulas": [{"formula": "Sr2Sn", "space_group": "Pnma", "share_of_atoms": 0.5, "formation_energy_eV_per_atom": -0.753, "structure_is_from": "the Materials Project"}, {"formula": "Sr7Pd3", "space_group": "Pnma", "share_of_atoms": 0.333, "formation_energy_eV_per_atom": -0.425, "structure_is_by_analogy": true}, {"formula": "Sr3Pd2", "space_group": "R-3", "share_of_atoms": 0.167, "formation_energy_eV_per_atom": -0.538, "structure_is_by_analogy": true}], "energy_above_that_mixture_meV_per_atom": 86}, "structure": {"cell": {"a": 10.143, "b": 14.918, "c": 7.288, "beta": 123.67}, "sites": [["Sr", "8f", 0.1198, 0.1787, 0.0901], ["Sr", "8f", 0.2115, 0.4448, 0.279], ["Pd", "4e", 0, 0.0046, 0.25], ["Sn", "4e", 0, 0.6347, 0.25]], "relaxed_in": "r²SCAN", "before_relaxation": {"source": "a calculated one from the Alexandria database", "space_group": "C2/c", "cell": {"a": 10.139, "b": 14.921, "c": 7.209, "beta": 122.43}, "sites": [["Sr", "8f", 0.1193, 0.1763, 0.0873], ["Sr", "8f", 0.2098, 0.4418, 0.2832], ["Pd", "4e", 0, 0.003, 0.25], ["Sn", "4e", 0, 0.6352, 0.25]]}}, "notes_on_the_results": {"notes": ["No moments survive from a start with parallel spins."]}, "run_times": {"relaxation_and_ground_state": ["The learned potential PET-MAD, first guess at the structure, which DFT may not use (12 atoms): 13 s on 4 vCPUs (AMD EPYC).", "r²SCAN single point, 2 runs (12 atoms): 17 s (80 k-points, light settings) and 28 s (24 k-points, spin-polarised) on 4 vCPUs (Intel Xeon).", "r²SCAN single point (12 atoms, 80 k-points, spin-polarised, light settings): 10 s on 16 vCPUs (AMD EPYC).", "r²SCAN relaxation, 2 runs (12 atoms): 29 s (245 k-points, 2 steps) and 58 s (90 k-points, 6 steps) on 16 vCPUs (Intel Xeon).", "r²SCAN single point with band energies (12 atoms, 105 k-points, bands at 145 k-points): 38 s on 16 vCPUs (Intel Xeon).", "r²SCAN single point with density of states (12 atoms, 40 k-points, 320-point k-mesh for the density of states): 15 s on 16 vCPUs (Intel Xeon).", "r²SCAN+SOC single point with density of states (12 atoms, 40 k-points, 320-point k-mesh for the density of states): 54 s on 16 vCPUs (Intel Xeon).", "Together these used 58 vCPU-minutes."]}}